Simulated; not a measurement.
{"formula": "La2SbS", "space_group": "P-3m1", "property": "Bader charges", "method": {"name": "r²SCAN+rVV10, with Bader's analysis of the density", "program": "our DFT code", "known_error": "In our tests on over 100 crystals, our DFT code's and VASP's mean charges of an element differed by 0.01 e in the median, and by about 0.3 e at most, in perchlorates, where our DFT code's match a calculation with all the electrons."}, "notes": ["Sites are numbered by element in the order of the structure's list, and are given only where an element's atoms differ by 0.05 e or more.", "A Bader charge is not an oxidation state: in a salt it's usually smaller, and in an alloy it also counts how the atoms share the space.", "Our own script averages the atoms' charges, and gives any maximum of the density on a bond between two like atoms of a non-metal or metalloid to those atoms.", "Electrons between the atoms, as in an electride, count as an atom's unless the density has a maximum there.", "The values leave out spin–orbit coupling."], "caution": "The crystal's structure or ground state is in some doubt; see the notes after the results.", "values": {"mean_charges_e": {"La": 1.57, "Sb": -1.59, "S": -1.55}, "charges_of_unlike_sites_e": {"S1": -1.59, "S2": -1.54}, "mean_basin_volumes_Å3": {"La": 23.7, "Sb": 42.0, "S": 29.6}}, "structure": {"cell": {"a": 4.393, "c": 21.37}, "sites": [["La", "2c", 0, 0, 0.2749], ["La", "2d", "1/3", "2/3", 0.0919], ["La", "2d", "1/3", "2/3", 0.5728], ["Sb", "1a", 0, 0, 0], ["Sb", "2d", "1/3", "2/3", 0.8152], ["S", "1b", 0, 0, 0.5], ["S", "2d", "1/3", "2/3", 0.3513]], "relaxed_in": "r²SCAN+rVV10", "starting_structure": "a calculated one from the Alexandria database"}, "ground_state": {"method": "r²SCAN+rVV10", "program": "our DFT code", "energy_above_hull_meV_per_atom": 45, "magnetic_order": "none"}, "notes_on_the_results": {"notes": ["The remaining notes are on the crystal's structure and ground state.", "Another structure of this formula, one from Alexandria in space group R-3m, lies 6 meV per atom below the crystal."]}, "run_times": {"this_property": ["Our DFT code, r²SCAN+rVV10 single point with Bader charges (12 atoms, 288 k-points): 16 s on 16 vCPUs (Intel Xeon)."]}}